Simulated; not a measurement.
{"formula": "Cd2NpI8", "space_group": "C2/m", "property": "orbital make-up of the electronic states", "method": {"name": "r²SCAN+rVV10, with Löwdin's projections of the states", "program": "our DFT code", "known_error": "In our tests on 61 crystals, our DFT code and VASP agreed within 0.05 eV on a centre and 1 point on a share nine times in ten, but another choice of orbitals often changes a share by 10 to 60% of itself, and typically moves a centre by 0.1 eV, or by 0.3 for an early metal's d and 0.7 for a metal's p."}, "notes": ["Our DFT code projects the states on free atoms' orbitals, made orthogonal by Löwdin's method, and our own script averages over energy, so counts and shares are approximate.", "A shell's centre is the mean energy of the middle 80% of its filled states, over all its element's atoms, and its marks are the means around their 10% and 90% points. Its count includes its share of the bonds, so a formally empty shell has one too.", "In our tests against measurement (in arXiv:1505.05245 and arXiv:2007.11150), r²SCAN put the d states of Zn and Cd 1.6 to 3.2 eV too high.", "In reality the 5f states of Np are much changed by spin–orbit coupling and by correlation, which are left out, so their figures are only a rough guide.", "The shares of the highest filled and the lowest empty state are means over any states that are degenerate with them. Those within 0.3 eV can differ, since a flatter band nearby can outweigh that state.", "The rest of the states lies in shells that aren't named, such as most elements' outer s, or in no orbital, as between the atoms. Most metals' empty p shells aren't projected on, so their neighbours' counts and shares take in part of that weight.", "The d shell of Np is wide enough to take in part of the neighbours' states, so its weight in the filled states can be too high.", "These states are calculated without spin–orbit coupling, which would split I 5p.", "The remaining notes are on the crystal's structure and ground state.", "A partly filled 5f shell has several states in r²SCAN, and a calculation can end in one that is up to 0.1 eV per atom above the lowest, with another gap and another ranking of the magnetic orders.", "The ground state's moments on neptunium are the spins alone, without the orbital moments that spin–orbit coupling brings. The real moments on neptunium, and their order, may be quite different, or they may vanish.", "r²SCAN puts the filled 5f levels of neptunium too high and the empty ones too low, so the real gap may be much wider than r²SCAN's, as it was by 1.5 to 2 eV in our tests of three dioxides.", "r²SCAN+rVV10 can choose the wrong magnetic order, or give one to a crystal that really has none."], "caution": "The crystal's structure or ground state is in some doubt; see the notes after the results.", "structure": {"cell": {"a": 15.253, "b": 8.534, "c": 7.079, "beta": 90.82}, "sites": [["Cd", "4i", 0.1771, 0, 0.606], ["Np", "2a", 0, 0, 0], ["I", "4i", 0.1751, 0, 0.205], ["I", "4i", 0.3451, 0, 0.7226], ["I", "8j", 0.0725, 0.2512, 0.7482]], "relaxed_in": "r²SCAN+rVV10", "starting_structure": "a calculated one from the Alexandria database"}, "values": {"filled_shells": {"Cd 4d": {"electrons_per_atom": 10.0, "centre_eV": -8.08, "lower_mark_eV": -8.1, "upper_mark_eV": -8.0}, "Np 6d": {"electrons_per_atom": 2.3, "centre_eV": null, "lower_mark_eV": null, "upper_mark_eV": -1.5}, "Np 5f": {"electrons_per_atom": 4.0, "centre_eV": -1.27, "lower_mark_eV": -2.0, "upper_mark_eV": -0.7}, "I 5p": {"electrons_per_atom": 5.3, "centre_eV": -1.7, "lower_mark_eV": -3.3, "upper_mark_eV": -0.3}}, "shares_within_0.3_eV_of_the_valence_band_top_percent": {"I 5p": 94, "Np 5f": 3, "Np 6d": 1, "Cd 4d": 1, "the rest": 1}, "shares_within_0.3_eV_of_the_conduction_band_bottom_percent": {"Np 5f": 78, "I 5p": 21, "the rest": 2}, "shares_of_the_highest_filled_state_percent": {"I 5p": 97, "Np 5f": 2, "Cd 4d": 1, "the rest": 1}, "shares_of_the_lowest_empty_state_percent": {"Np 5f": 81, "I 5p": 17, "the rest": 1}}, "ground_state": {"method": "r²SCAN+rVV10", "program": "our DFT code", "energy_above_hull_meV_per_atom": 74, "magnetic_order": "antiferromagnetic", "kind_of_order_is_decided_in_this_method": false}, "notes_on_the_results": {"notes": ["Part of Np 6d lies far down, among the s bands, which pull its lower mark down to −12.3 eV, and can pull its centre too, which comes out at −3.75 eV, so neither is given as a value.", "Energies are from the valence-band top, and states are counted down to −12 eV, or −17 for Cd 4d, Np 6d and I 5p. A shell may have gaps between its marks, so its centre is a mean and needn't be a level. Weight in a distant band can pull a mark far out, and the centre too.", "The remaining notes are on the crystal's structure and ground state.", "The ground state's band edges weren't searched for again with spin–orbit coupling, so its gap with that may be too wide."]}, "run_times": {"this_property": ["Our DFT code, r²SCAN+rVV10 single point with density of states (22 atoms, 48 k-points, 224-point k-mesh for the density of states, spin-polarised): 27 min on 32 vCPUs (Intel Xeon)."]}}